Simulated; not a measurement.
{"formula": "C10H10Br4Cl2CuN2", "space_group": "C2/c", "property": "magnetic ground state among collinear orders", "method": {"name": "r²SCAN+rVV10", "program": "dft", "known_error": "On insulators without a U in our tests, it told rightly whether a magnet has a net moment or is an antiferromagnet in 124 of 135, missed measured ordered moments by 0.4 μB on average, and gave an order to 9 of 22 that really have none. Its competing phases and elements may have used any of our builds. Put on one zero, their energies agreed within 0.13 meV per atom in nine of ten, but about one magnetic run in fifty ended in another state."}, "notes": ["The moments are spins alone, and a site's is that within a sphere whose radius is about 0.4 of its atom's shortest bond.", "A label such as Br1 counts that element's sites, in the structure's order.", "r²SCAN binds monovalent Cu in halides too weakly against divalent Cu and the metal, by 0.3 to 0.5 eV for each Cu atom in our tests against measurement. So it makes the real CuCl, CuBr and CuI unstable, and halides with less Cu too stable.", "Without a U, the gap in r²SCAN+rVV10 of a compound with moments on an open d shell can be several times too narrow."], "caution": "Some of these results are doubtful; see the notes after them.", "structure": {"cell": {"a": 16.899, "b": 7.437, "c": 13.594, "beta": 99.36}, "sites": [["N", "8f", 0.101, 0.2012, 0.1141], ["H", "8f", 0.0131, 0.2269, 0.9897], ["H", "8f", 0.063, 0.2552, 0.1579], ["H", "8f", 0.0996, 0.0854, 0.877], ["H", "8f", 0.1904, 0.1748, 0.236], ["H", "8f", 0.2143, 0.467, 0.8662], ["Cu", "4e", 0, 0.5542, 0.25], ["C", "8f", 0.0734, 0.1798, 0.0165], ["C", "8f", 0.1213, 0.1013, 0.9559], ["C", "8f", 0.1747, 0.1505, 0.1568], ["C", "8f", 0.1983, 0.0475, 0.9988], ["C", "8f", 0.2258, 0.0728, 0.1], ["Br", "8f", 0.0812, 0.3401, 0.3523], ["Br", "8f", 0.0978, 0.255, 0.6986], ["Cl", "8f", 0.2389, 0.4524, 0.5738]], "relaxed_in": "r²SCAN+rVV10", "starting_structure": "a measured one from the Crystallography Open Database"}, "values": {"magnetic_order": "antiferromagnetic", "kind_of_order_is_decided_in_this_method": true, "net_moment_μB_per_formula_unit": 0.0, "site_moments_μB": {"Cu": [0.51, -0.51], "Br1": [0.08, -0.08], "Br2": [0.07, -0.07]}, "list_of_orders": [{"order": "spins opposed in all of the Cu–Cu pairs at 6.84 Å, all at 7.44 Å and half at 9.23 Å", "energy_meV_per_magnetic_atom": -1.5}, {"order": "the ground state's order (spins opposed in all of the Cu–Cu pairs at 6.84 Å, none at 7.44 Å and none at 9.23 Å)", "energy_meV_per_magnetic_atom": -1.5}, {"order": "spins opposed in all of the Cu–Cu pairs at 6.84 Å, none at 7.44 Å and all at 9.23 Å", "energy_meV_per_magnetic_atom": -1.5}, {"order": "spins opposed in half of the Cu–Cu pairs at 6.84 Å, none at 7.44 Å and all at 9.23 Å", "energy_meV_per_magnetic_atom": -0.8}, {"order": "parallel spins", "energy_meV_per_magnetic_atom": 0}]}, "ground_state": {"method": "r²SCAN+rVV10", "program": "dft", "energy_above_hull_meV_per_atom": 201}, "notes_on_the_results": {"notes": ["By their coarse meshes of k-points, the list's energies can be several meV off.", "Its volume ends 5% smaller than in the measured structure from which it began. The calculation leaves out thermal and zero-point expansion.", "Spins are opposed in all of the Cu–Cu pairs at 6.84 Å and in none at 7.44 Å. The spins form alternating (001) layers, 6.7 Å apart. With its spins parallel, the net moment is 1.00 μB per formula unit, which counts the spin outside the spheres too.", "This is the lowest state found from ten collinear starts. The list's distances and energies, per Cu, are from rougher runs with fewer k-points, on the structure relaxed from parallel spins. With the full k-points, and relaxed only where that promised a gain, this state lies 1.5 meV per Cu below parallel spins. Relaxing this order promised next to no gain, so its structure is the one to which the parallel start relaxed. The list leaves out further states, from −0.8 up."]}}